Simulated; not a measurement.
{"formula": "Cs2RuBr6", "space_group": "I4/mmm", "property": "magnetic ground state among collinear orders", "method": {"name": "r²SCAN+rVV10", "program": "dft", "known_error": "On insulators without a U in our tests, it told rightly whether a magnet has a net moment or is an antiferromagnet in 124 of 135, missed measured ordered moments by 0.4 μB on average, and gave an order to 9 of 22 that really have none. Its competing phases and elements may have used any of our builds. Put on one zero, their energies agreed within 0.13 meV per atom in nine of ten, but about one magnetic run in fifty ended in another state."}, "notes": ["The moments are spins alone, and a site's is that within a sphere whose radius is about 0.4 of its atom's shortest bond. That holds only a third to three quarters of a 4d or 5d ion's spin.", "A label such as Br1 counts that element's sites, in the structure's order.", "Without a U, the gap in r²SCAN+rVV10 of a compound with moments on an open d shell can be several times too narrow."], "caution": "Some of these results are doubtful; see the notes after them.", "values": {"magnetic_order": "antiferromagnetic", "kind_of_order_is_decided_in_this_method": true, "net_moment_μB_per_formula_unit": 0.0, "site_moments_μB": {"Ru": [1.42, -1.42], "Br1": [0.06, -0.06]}, "list_of_orders": [{"order": "the ground state's order (spins opposed in all of the Ru–Ru pairs at 7.43 Å)", "energy_meV_per_magnetic_atom": -11.9}, {"order": "spins opposed in half of the Ru–Ru pairs at 7.43 Å", "energy_meV_per_magnetic_atom": -6.6}, {"order": "parallel spins", "energy_meV_per_magnetic_atom": 0}, {"order": "no moments", "energy_meV_per_magnetic_atom": 614}]}, "structure": {"cell": {"a": 7.592, "c": 10.266}, "sites": [["Cs", "4d", 0, 0.5, 0.25], ["Ru", "2a", 0, 0, 0], ["Br", "4e", 0, 0, 0.2409], ["Br", "8h", 0.2341, 0.2341, 0]], "relaxed_in": "r²SCAN+rVV10", "starting_structure": "a calculated one from the Open Quantum Materials Database"}, "ground_state": {"method": "r²SCAN+rVV10", "program": "dft", "energy_above_hull_meV_per_atom": 0}, "notes_on_the_results": {"notes": ["By their coarse meshes of k-points, the list's energies can be several meV off.", "Spins are opposed in all of the Ru–Ru pairs at 7.43 Å and in none at 7.59 Å. The spins form alternating (001) layers, 5.1 Å apart. With its spins parallel, the net moment is 2.00 μB per formula unit, which counts the spin outside the spheres too.", "This is the lowest state found from four collinear starts. The list's distances and energies, per Ru, are from rougher runs with fewer k-points, on the structure relaxed from parallel spins. With the full k-points, and relaxed only where that promised a gain, this state lies 11.5 meV per Ru below parallel spins. Relaxing this order promised next to no gain, so its structure is the one to which the parallel start relaxed. In the list, the state at +614 is a metal.", "The ground state leaves out spin–orbit coupling, which is strong on Ru, and can change or remove the moments, and with them the order and any gap."]}}